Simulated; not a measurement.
{"material": "HfO2 with Lu on 18.8% of the cation sites and compensating vacancies on 4.69% of the O sites, stress-free", "series": ["HfO2 with 6 X on cation sites and 3 anion vacancies, in a cell of 32 formula units, stress-free: the element X changes", "Fluorite oxides with 6 Lu on cation sites and 3 anion vacancies, in a cell of 32 formula units, stress-free: the host changes", "HfO2 with 2n Lu on cation sites and n anion vacancies, in a cell of 32 formula units, stress-free: the number n changes"], "method": "Plane-wave PAW DFT in our DFT code, with static nuclei, in a neutral periodic cell of 32 formula units, Hf26Lu6O61. Structures were searched with the learned potential PET-MAD, which also proposed the steps, and relaxed on r²SCAN+rVV10's forces at the k-point (¼, ¼, ¼). Values in r²SCAN, PBEsol and LDA are each relaxed again in that functional, on its own lattice, and HSE06's are single points on the r²SCAN+rVV10 structures. Energies, gaps and charges are taken on four k-points that include Γ, after a search for lower electronic states, which also tries spin in the main method, and in the others if the gap is narrow. A gap is between the last filled and the first empty level there, a defect's included. The smooth cutoff is centred at 570 eV, or 510 eV in HSE06. The cell's edges are free and its angles held. The polar phase's long axis is a, its polar and spacer layers alternate along b, and its polar axis is c. Space groups are those of the pure oxides. The starting state was tested for a plateau by relaxing its atoms further, towards 0.001 eV/Å, and then its cell if they moved, and any fall of over 0.5 meV per formula unit was kept. The reversed states and any minimum on a route weren't tested so. The cations are in one fixed quasi-random arrangement. Coordinations are Hoppe's effective ones, with their weighted bond lengths. The dopants' and vacancies' sites aren't searched again in the reversed state, so it can differ in energy. Uniform reversal is a climbing elastic band on which the rows of anions along c are held in step, as is the ions' net shift along a and b. The atoms are otherwise free. A barrier is its top over the starting state. That top wasn't tested for a second unstable direction, so a lower way may lie beside it. The polarisation is half the charge that a reversal moves along c, by Berry phases. Those phases, and the images' and the reversed state's energies, are at (¼, ¼, ¼). The steepest slope is the field along c at which the band's own path would run downhill throughout. Nothing is relaxed in a field, so it only estimates the intrinsic coercive field. Real films switch by nuclei and moving walls, at lower fields. The free path holds no atoms, and its barrier depends on the cell's size. It was searched with PET-MAD, on which its way between the saddles rests. The other methods have only the saddle that is highest in the main one.", "known_errors": ["The checks against measurements give mean differences, for r²SCAN+rVV10 unless another method is named. Our marks were set beforehand. A value's is in brackets, and changes between compositions or stresses have to be within 50% of their size, with 80% going the right way.", "The polarisation by the tetragonal route, against spontaneous ones inferred from Y-doped HfO2 films: 12% off on 3 values (mark 20%). This met our marks.", "That polarisation, against √3 times the remanent one of (111) HfO2 films with Ce, Y or Zr: 2.1 times as large on 5 values (mark 20%); the changes are 46% off; 2 of 2 go the right way. This missed our marks. A remanent value counts only the part of a film that is polar and switches.", "The steepest slope of a uniform reversal's energy against its polarisation, on the route where it's least, against the coercive fields along c of (111) HfO2 films with Ce, Y or Zr: 7.7 times as large on 5 values (mark 50%). This missed our marks. Films switch by nuclei and moving walls.", "Barriers have no measured values. Other dopants weren't checked, nor the effects of vacancies or strain.", "VASP's r²SCAN+rVV10 differs by 4% on 22 barriers (of 74 meV per formula unit on average).", "In undoped crystals, on 24 barriers (of 106 meV per formula unit on average), the differences from the RPA are 5% for r²SCAN+rVV10, 7% for r²SCAN, 5% for PBEsol, 9% for LDA and 12% for HSE06.", "The free path is searched twice, the second time harder, and the lower sound one is kept. ", "Our DFT code warns that the Berry phases' mesh is coarse, but 2×2×4 k-points changed 15 polarisations by 0.3% at most.", "Another quasi-random arrangement of the dopants changed 48 uniform barriers by 11% on average, and 37 meV per formula unit at most."], "doubts": ["Some of these results are doubtful; see the notes after them."], "starting_state": {"r²SCAN+rVV10": {"a_b_c_A": [5.193, 5.068, 5.114], "volume_per_cation_site_A3": 33.65, "by_element": {"Lu": {"coordination": 6.8, "bond_A": 2.247, "bader_charge_e": 2.22}, "Hf": {"coordination": 6.5, "bond_A": 2.126, "bader_charge_e": 2.72}, "O": {"coordination": 3.4, "bond_A": 2.143, "bader_charge_e": -1.38}}, "mean_anion_shifts_from_fluorite_A": {"tetragonal_along_a": 0.243, "polar_along_c": 0.172, "antipolar_along_c": 0.164}}, "gap_eV": {"r²SCAN+rVV10": 4.52, "HSE06": 5.67}}, "uniform_reversal": {"by the tetragonal structure": {"motion": "The threefold oxygens go back through their fluorite sites, and the same layers end polar.", "no_band_to_a_reversed_state": "In r²SCAN+rVV10 the reversed state relaxed to a structure nearer to the cubic phase. It ended 0.34 Å rms from the pure cubic phase, with 4 atoms over 0.7 Å from its sites, and 16% of the way to the monoclinic phase.", "r²SCAN+rVV10": {"tetragonal_minimum": "a distorted one, in which only 25% of the Hf and Zr that could have eight bonds keep them", "anions'_mean_travel_against_the_cations_A": 0.201, "effective_charge_of_an_anion_over_that_travel_e": -1.99, "images": {"charge_switched_uC_per_cm2": [0.0, 5.5, 13.8, 20.7, 28.1, 32.9, 36.3], "energy_meV_per_formula_unit": [0.0, 10.1, 20.4, 8.4, -8.4, -25.1, -39.6], "largest_force_left_eV_per_A": 0.04}}, "top": {"r²SCAN+rVV10": {"a_b_c_A": [5.148, 5.085, 5.098], "volume_per_cation_site_A3": 33.36, "by_element": {"Lu": {"coordination": 7.0, "bond_A": 2.251, "bader_charge_e": 2.22}, "Hf": {"coordination": 6.6, "bond_A": 2.135, "bader_charge_e": 2.73}, "O": {"coordination": 3.5, "bond_A": 2.153, "bader_charge_e": -1.38}}, "mean_anion_shifts_from_fluorite_A": {"tetragonal_along_a": 0.174, "polar_along_c": 0.085, "antipolar_along_c": 0.082}}, "gap_eV": {"r²SCAN+rVV10": 4.54, "HSE06": 5.72}}}, "with the layers changing roles": {"motion": "The spacer layers turn polar as the polar ones turn into spacers. Halfway is the Pbcn structure, or the tetragonal one where the antipolar shift vanishes.", "barrier_meV_per_formula_unit": {"r²SCAN+rVV10": 68.1, "r²SCAN": 65.3, "PBEsol": 65.4, "HSE06": 65.5}, "polarisation_uC_per_cm2": {"r²SCAN+rVV10": 34.5, "r²SCAN": 34.1, "PBEsol": 34.3}, "steepest_slope_as_a_field_there_and_back_MV_per_cm": {"r²SCAN+rVV10": [10.4, 1.7], "r²SCAN": [8.5, 2.2], "PBEsol": [9.5, 0.9]}, "reversed_state's_energy_meV_per_formula_unit": {"r²SCAN+rVV10": 66.0, "r²SCAN": 62.3, "PBEsol": 64.6}, "antipolar_shift_near_halfway_A": {"r²SCAN+rVV10": 0.03, "r²SCAN": 0.03, "PBEsol": 0.03}, "r²SCAN+rVV10": {"anions'_mean_travel_against_the_cations_A": 0.384, "effective_charge_of_an_anion_over_that_travel_e": -1.98, "images": {"charge_switched_uC_per_cm2": [0.0, 3.6, 7.6, 11.9, 16.5, 21.4, 29.3, 36.4, 42.3, 47.9, 52.9, 57.4, 60.8, 65.3, 69.1], "energy_meV_per_formula_unit": [0.0, 2.0, 6.5, 11.4, 14.5, 16.7, 20.6, 31.1, 43.8, 55.2, 63.8, 67.7, 68.2, 66.9, 66.0], "largest_force_left_eV_per_A": 0.06}}, "top": {"r²SCAN+rVV10": {"a_b_c_A": [5.211, 5.102, 5.096], "volume_per_cation_site_A3": 33.88, "by_element": {"Lu": {"coordination": 6.4, "bond_A": 2.228, "bader_charge_e": 2.22}, "Hf": {"coordination": 6.3, "bond_A": 2.118, "bader_charge_e": 2.72}, "O": {"coordination": 3.3, "bond_A": 2.137, "bader_charge_e": -1.38}}, "mean_anion_shifts_from_fluorite_A": {"tetragonal_along_a": 0.268, "polar_along_c": -0.158, "antipolar_along_c": 0.163}}, "gap_eV": {"r²SCAN+rVV10": 4.19, "HSE06": 5.34}}}, "across the cation planes": {"motion": "The threefold oxygens go on through a plane of cations, by the Pbcm structure. That moves charge the opposite way to the other two routes.", "no_band_to_a_reversed_state": "In r²SCAN+rVV10 the reversed state relaxed to a structure nearer to the cubic phase. It ended 0.39 Å rms from the pure cubic phase, with 9 atoms over 0.7 Å from its sites, and 25% of the way to the antipolar phase."}}, "lowest_free_path_found": {"search": "PET-MAD relaxed 6 paths, towards 1 reversed state. The one that was kept, by its r²SCAN+rVV10 top, began as the route with the layers changing roles, taken as a moving front. It has 1 high summit in PET-MAD, of which r²SCAN+rVV10 refined 1.", "barrier_meV_per_formula_unit": {"r²SCAN+rVV10": 66.7, "r²SCAN": 63.5, "PBEsol": 64.6, "HSE06": 64.4}, "PET-MAD": {"deepest_well_on_the_way_under_both_polar_states_meV_per_formula_unit": 25}, "r²SCAN+rVV10": {"barrier_eV_per_cell": 2.13, "barrier_over_the_lowest_uniform_one": 0.98, "rows_of_oxygen_at_the_top": {"under a fifth of the way": 0, "on their way": 5, "over four fifths of the way": 11}}, "top": {"r²SCAN+rVV10": {"a_b_c_A": [5.214, 5.101, 5.096], "volume_per_cation_site_A3": 33.89, "by_element": {"Lu": {"coordination": 6.5, "bond_A": 2.23, "bader_charge_e": 2.22}, "Hf": {"coordination": 6.3, "bond_A": 2.117, "bader_charge_e": 2.72}, "O": {"coordination": 3.3, "bond_A": 2.136, "bader_charge_e": -1.38}}, "mean_anion_shifts_from_fluorite_A": {"tetragonal_along_a": 0.275, "polar_along_c": -0.168, "antipolar_along_c": 0.177}}, "gap_eV": {"r²SCAN+rVV10": 4.16, "HSE06": 5.34}}}, "changes": {"from": "HfO2, stress-free", "the barrier to uniform reversal with the layers changing roles, in meV per formula unit": "Not compared, as the two cases' bands pass by different structures halfway.", "the barrier on the lowest free path found, in meV per formula unit": {"r²SCAN+rVV10": 5.8, "r²SCAN": -1.9, "PBEsol": 4.6, "methods_agree_on_the_sign": "no among these, but the polar phase isn't kept in LDA", "note": "The two paths lead to different reversed states, by different routes, which the methods can rank differently."}}, "r²SCAN+rVV10_structure_at_the_top_with_the_layers_changing_roles": {"cell_A": [[10.423, 0.0, 0.0], [0.0, 10.203, 0.0], [0.0, 0.0, 10.193]], "fractional_positions": {"Lu": "0.0037 0.9945 0.0299; 0.2388 0.5101 0.2795; 0.5031 0.2442 0.2729; 0.5063 0.4889 0.5172; 0.4822 0.7588 0.7635; 0.7418 0.4940 0.2645", "Hf": "0.0164 0.9902 0.5226; 0.9921 0.2538 0.2733; 0.0116 0.2310 0.7494; 0.0212 0.5026 0.0310; 0.0128 0.4906 0.5269; 0.9834 0.7571 0.2758; 0.9816 0.7548 0.7764; 0.2316 0.9992 0.2685; 0.2390 0.9829 0.7743; 0.2402 0.2307 0.9967; 0.2663 0.2578 0.5217; 0.2331 0.4980 0.7778; 0.2602 0.7619 0.0295; 0.2519 0.7453 0.5272; 0.5088 0.0012 0.0278; 0.5166 0.0105 0.5337; 0.4930 0.2678 0.7782; 0.5252 0.5028 0.0076; 0.5077 0.7323 0.2514; 0.7367 0.9958 0.2813; 0.7384 0.9972 0.7765; 0.7513 0.2467 0.0209; 0.7632 0.2632 0.5247; 0.7358 0.5137 0.7511; 0.7614 0.7674 0.0252; 0.7605 0.7636 0.5224", "O": "0.1576 0.1108 0.1267; 0.0818 0.1091 0.3677; 0.1620 0.1129 0.6296; 0.1054 0.1083 0.8772; 0.1259 0.3667 0.1484; 0.1364 0.3639 0.4059; 0.1167 0.3624 0.6458; 0.1198 0.3618 0.8948; 0.1596 0.6127 0.1097; 0.0876 0.6199 0.3808; 0.1599 0.6002 0.6214; 0.0647 0.5923 0.8571; 0.1161 0.8599 0.1538; 0.1475 0.8770 0.4035; 0.1095 0.8606 0.6505; 0.1357 0.8518 0.8952; 0.3999 0.1567 0.1059; 0.3410 0.1017 0.3963; 0.4332 0.1643 0.6176; 0.3383 0.1457 0.8480; 0.3781 0.3753 0.3808; 0.3565 0.3869 0.6571; 0.3836 0.3831 0.9202; 0.4033 0.6184 0.1171; 0.3393 0.6992 0.3564; 0.4009 0.6481 0.6079; 0.3178 0.6483 0.8696; 0.3683 0.8884 0.1588; 0.3558 0.9010 0.6218; 0.3809 0.8983 0.9017; 0.6574 0.1109 0.1278; 0.5863 0.0873 0.3706; 0.6757 0.1091 0.6160; 0.5938 0.1223 0.8781; 0.6031 0.3683 0.1315; 0.6456 0.3510 0.3962; 0.6187 0.3648 0.6496; 0.6624 0.3771 0.8901; 0.6512 0.6284 0.1112; 0.5767 0.5891 0.3504; 0.6603 0.6178 0.6056; 0.5776 0.5992 0.8490; 0.6123 0.8736 0.1477; 0.6248 0.8519 0.3988; 0.6167 0.8794 0.6528; 0.6376 0.8771 0.9051; 0.9070 0.1559 0.1212; 0.8284 0.1535 0.3622; 0.9223 0.1456 0.6009; 0.8474 0.1641 0.8594; 0.8634 0.3969 0.0973; 0.8956 0.3920 0.3921; 0.8721 0.3851 0.6634; 0.9158 0.6517 0.1179; 0.8301 0.6606 0.3656; 0.9086 0.6422 0.6206; 0.8253 0.6453 0.8707; 0.8574 0.8882 0.1537; 0.8891 0.8964 0.3990; 0.8640 0.8917 0.6478; 0.8818 0.8890 0.8924"}}, "notes_on_the_results": {"doubts": ["The cell that is listed as the polar phase is strongly distorted, and lies 39% of the way to the tetragonal phase. The other energies count from it.", "Of two searches for the stress-free polar phase, before any neutral vacancy was added, the less distorted cell was kept, which lay 39% of the way to another phase or variant. The other, at 44%, was 16 meV per formula unit lower in r²SCAN+rVV10.", "In LDA, the polar phase relaxed to a structure nearer to the cubic phase. It ended 0.35 Å rms from the pure cubic phase, with 6 atoms over 0.7 Å from its sites, and 17% of the way to the polar phase."]}, "run_times": ["tighter r²SCAN+rVV10 relaxations of the phases in our DFT code, 12 runs (93 atoms): 78 to 340 s each on 8 vCPUs (AMD EPYC, Intel Xeon).", "one route's r²SCAN+rVV10 relaxations and elastic bands in our DFT code, with starts and steps from PET-MAD, 3 runs (93 atoms): 585 to 1,954 s each on 8 vCPUs (AMD EPYC).", "a search for paths with PET-MAD, and its r²SCAN+rVV10 saddles in our DFT code, 2 runs (93 atoms): 278 to 557 s each on 16 vCPUs (AMD EPYC).", "r²SCAN+rVV10 single points in our DFT code, with a search for lower electronic states and Bader charges (93 atoms): 2,452 s on 8 vCPUs (Intel Xeon).", "the phases, bands and saddle relaxed again in r²SCAN, in our DFT code, with steps from PET-MAD (93 atoms): 1,623 s on 8 vCPUs (Intel Xeon).", "tighter r²SCAN relaxations of the phases in our DFT code (93 atoms): 563 s on 8 vCPUs (Intel Xeon).", "r²SCAN single points in our DFT code, with a search for lower electronic states (93 atoms): 596 s on 8 vCPUs (Intel Xeon).", "the phases, bands and saddle relaxed again in PBEsol, in our DFT code, with steps from PET-MAD (93 atoms): 1,007 s on 8 vCPUs (Intel Xeon).", "tighter PBEsol relaxations of the phases in our DFT code (93 atoms): 366 s on 8 vCPUs (Intel Xeon).", "PBEsol single points in our DFT code, with a search for lower electronic states (93 atoms): 211 s on 8 vCPUs (Intel Xeon).", "the phases, bands and saddle relaxed again in LDA, in our DFT code, with steps from PET-MAD (93 atoms): 497 s on 8 vCPUs (Intel Xeon).", "tighter LDA relaxations of the phases in our DFT code (93 atoms): 144 s on 8 vCPUs (AMD EPYC).", "LDA single points in our DFT code, with a search for lower electronic states (93 atoms): 100 s on 8 vCPUs (AMD EPYC).", "HSE06 single points in our DFT code, with a search for lower electronic states, 2 runs (93 atoms): 15 to 68 s each on one H100.", "r²SCAN+rVV10 single points in our DFT code, with a search for lower electronic states and Berry phases (93 atoms): 753 s on 16 vCPUs (Intel Xeon).", "r²SCAN single points in our DFT code, with a search for lower electronic states and Berry phases (93 atoms): 862 s on 8 vCPUs (AMD EPYC).", "PBEsol single points in our DFT code, with a search for lower electronic states and Berry phases (93 atoms): 250 s on 8 vCPUs (Intel Xeon).", "r²SCAN+rVV10 single points in our DFT code, with a search for lower electronic states, 2 runs (93 atoms): 97 to 157 s each on 16 vCPUs (AMD EPYC)."]}